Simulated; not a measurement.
{"formula": "C14H13N5O2S", "space_group": "P-1", "property": "orbital make-up of the electronic states", "method": {"name": "r²SCAN+rVV10, with Löwdin's projections of the states", "program": "our DFT code", "known_error": "In our tests on 61 crystals, our DFT code and VASP agreed within 0.05 eV on a centre and 1 point on a share nine times in ten, but another choice of orbitals often changes a share by 10 to 60% of itself, and typically moves a centre by 0.1 eV, or by 0.3 for an early metal's d and 0.7 for a metal's p."}, "notes": ["Our DFT code projects the states on free atoms' orbitals, made orthogonal by Löwdin's method, and our own script averages over energy, so counts and shares are approximate.", "A shell's centre is the mean energy of the middle 80% of its filled states, over all its element's atoms, and its marks are the means around their 10% and 90% points. Its count includes its share of the bonds, so a formally empty shell has one too.", "Energies are from the valence-band top, and states are counted down to −12 eV. A shell may have gaps between its marks, so its centre is a mean and needn't be a level. Weight in a distant band can pull a mark far out, and the centre too.", "The shares of the highest filled and the lowest empty state are means over any states that are degenerate with them. Those within 0.3 eV can differ, since a flatter band nearby can outweigh that state.", "The rest of the states lies in shells that aren't named, such as most elements' outer s, or in no orbital, as between the atoms."], "caution": "Some of these results are doubtful; see the notes after them.", "structure": {"cell": {"a": 7.653, "b": 8.767, "c": 11.33, "alpha": 68.47, "beta": 85.52, "gamma": 73.81}, "sites": [["C", "2i", 0.0077, 0.2596, 0.351], ["C", "2i", 0.0427, 0.7934, 0.8332], ["C", "2i", 0.0821, 0.0476, 0.2097], ["C", "2i", 0.0819, 0.6868, 0.7638], ["C", "2i", 0.138, 0.1011, 0.3963], ["C", "2i", 0.1738, 0.9952, 0.3248], ["C", "2i", 0.2265, 0.0577, 0.5197], ["C", "2i", 0.253, 0.1322, 0.6907], ["C", "2i", 0.2706, 0.214, 0.9044], ["C", "2i", 0.3599, 0.5068, 0.3746], ["C", "2i", 0.421, 0.874, 0.7011], ["C", "2i", 0.4628, 0.2884, 0.2623], ["C", "2i", 0.4663, 0.3426, 0.364], ["C", "2i", 0.4653, 0.2221, 0.9074], ["H", "2i", 0.0217, 0.6606, 0.5925], ["H", "2i", 0.1063, 0.9666, 0.1542], ["H", "2i", 0.1847, 0.5667, 0.7989], ["H", "2i", 0.1827, 0.2935, 0.9525], ["H", "2i", 0.2674, 0.5816, 0.2927], ["H", "2i", 0.2725, 0.8726, 0.3599], ["H", "2i", 0.2802, 0.4841, 0.4607], ["H", "2i", 0.2567, 0.085, 0.9496], ["H", "2i", 0.3839, 0.3574, 0.1749], ["H", "2i", 0.45, 0.5811, 0.3806], ["H", "2i", 0.4754, 0.3531, 0.8674], ["H", "2i", 0.4471, 0.8506, 0.1453], ["H", "2i", 0.484, 0.8324, -0.0057], ["O", "2i", 0.1277, 0.8371, 0.0065], ["O", "2i", 0.2207, 0.5824, 1.0014], ["N", "2i", 0.1378, 0.7339, 0.9555], ["N", "2i", 0.1794, 0.17, 0.5755], ["N", "2i", 0.3519, 0.9073, 0.5795], ["N", "2i", 0.371, 0.9895, 0.7573], ["N", "2i", 0.4216, 0.7743, 0.5401], ["S", "2i", 0.1657, 0.2976, 0.7473]], "relaxed_in": "r²SCAN+rVV10", "starting_structure": "a measured one from the Crystallography Open Database"}, "values": {"filled_shells": {"C 2p": {"electrons_per_atom": 2.7, "centre_eV": -5.14, "lower_mark_eV": -9.6, "upper_mark_eV": -1.6}, "H 1s": {"electrons_per_atom": 0.7, "centre_eV": -5.53, "lower_mark_eV": -10.2, "upper_mark_eV": -3.0}, "O 2p": {"electrons_per_atom": 4.4, "centre_eV": -4.04, "lower_mark_eV": -8.8, "upper_mark_eV": -1.8}, "N 2p": {"electrons_per_atom": 3.1, "centre_eV": -5.03, "lower_mark_eV": -9.9, "upper_mark_eV": -0.9}, "S 3p": {"electrons_per_atom": 3.9, "centre_eV": -2.64, "lower_mark_eV": -6.7, "upper_mark_eV": -0.1}}, "shares_within_0.3_eV_of_the_valence_band_top_percent": {"S 3p": 35, "N 2p": 32, "C 2p": 30, "H 1s": 1, "O 2p": 1, "the rest": 1}, "shares_within_0.3_eV_of_the_conduction_band_bottom_percent": {"C 2p": 38, "O 2p": 31, "N 2p": 27, "S 3p": 1, "the rest": 3}, "shares_of_the_highest_filled_state_percent": {"S 3p": 32, "C 2p": 32, "N 2p": 32, "O 2p": 1, "H 1s": 1, "the rest": 1}, "shares_of_the_lowest_empty_state_percent": {"C 2p": 41, "O 2p": 29, "N 2p": 25, "S 3p": 1, "H 1s": 1, "the rest": 3}}, "ground_state": {"method": "r²SCAN+rVV10", "program": "our DFT code", "energy_above_hull_meV_per_atom": 316, "magnetic_order": "none"}, "notes_on_the_results": {"notes": ["What a shell has below the lowest energy that is counted, as in the 2s bands of N, O and F, is left out, so its count can be short. That limit may run through a band here, so the marks and centres of H 1s may depend on it.", "The remaining notes are on the crystal's structure and ground state.", "In our tests on crystals of molecules, so narrow a gap in r²SCAN+rVV10 was typically 25 to 40% narrower than HSE06's, which may itself be too narrow."]}, "run_times": {"this_property": ["Our DFT code, r²SCAN+rVV10 single point with density of states (70 atoms, 48 k-points, 336-point k-mesh for the density of states): 2.5 min on 16 vCPUs (AMD EPYC)."]}}